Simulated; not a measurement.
{"formula": "Mg4Ir3Zn", "space_group": "I4/mmm", "property": "optical response and colour of a metal", "method": {"name": "r²SCAN", "program": "dft", "known_error": "In our tests on 21 metals, its reflectance near 633 nm missed the measured one by 4 percentage points in the median, but by 19 to 28 in copper, TiN and AuAl₂, and in an earlier test by 38 in VN."}, "notes": ["The spectrum is that of independent particles, without local fields or spin–orbit coupling. The free electrons' damping isn't calculated, but taken as 0.1 eV. The transitions between bands are smeared by 0.1 eV, and their lifetimes, which would smooth peaks and dips, are left out.", "A reflectance is a flat surface's at normal incidence, and the colour is that of its mirror reflection in daylight. They and ε are means over polarisations. The film is free-standing and has that mean ε, and the sunlight is AM1.5G. The sphere is far smaller than the wavelength, and a value for a range is a mean over photon energy.", "The lowest plasmon is taken as the first energy at which ε₁ rises through zero with an ε₂ under 2, or under 5 if that zero is sharp. The strongest peak of energy loss can lie far higher. Over 8 eV ε₁ often grazes zero, so the plasmon can be many eV wide, and another zero could have counted. Its energy hasn't been tested against measurement."], "values": {"unscreened_plasma_energy_of_free_electrons_eV": 5.24, "least_unscreened_plasma_energy_over_polarisations_eV": 5.04, "polarisation_of_plasmon_and_onset": "along c", "lowest_plasmon_eV": 15.12, "interband_onset_eV": null, "reflectance_percent": {"450 nm": 54, "550 nm": 65, "633 nm": 68, "650 nm": 69}, "permittivity_at_633_nm": {"ε1": -13, "ε2": 19}, "interband_ε2": {"0.5 eV": 55, "0.75 eV": 59, "1 eV": 43, "1.25 eV": 34, "1.5 eV": 30, "2 eV": 18, "3 eV": 10, "5 eV": 6.8}, "plasmonic_quality_−ε1/ε2_at_633_nm": 0.67, "colour_CIELAB": {"L*": 84, "a*": 0, "b*": 9, "C*": 9}, "sunlight_absorbed_by_an_opaque_piece_percent": 33, "daylight_through_a_10_nm_film_percent": 27, "width_of_hyperbolic_range_eV": 0.0, "absorption_of_a_small_sphere_in_water_um2_per_um3": {"400 to 700 nm": 20, "700 to 1350 nm": 3.9}, "mean_interband_ε2_from_800_to_2500_nm": 44}, "structure": {"cell": {"a": 4.447, "c": 12.198}, "sites": [["Mg", "8g", 0, 0.5, 0.1295], ["Ir", "2a", 0, 0, 0], ["Ir", "4e", 0, 0, 0.2506], ["Zn", "2b", 0, 0, 0.5]], "relaxed_in": "r²SCAN", "starting_structure": "a calculated one from the Alexandria database"}, "ground_state": {"method": "r²SCAN", "program": "dft", "energy_above_hull_meV_per_atom": 70, "magnetic_order": "none"}, "notes_on_the_results": {"notes": ["The free electrons' plasma energy is 5.24 eV (5.0 across c and 5.6 along c). The plasmon is given for light polarised along c, where the crystal conducts best. That polarisation's ε₁ first rises through zero at 6.71 eV, but with an ε₂ of 2.9 that is too damped to count as a plasmon. With such a loss a zero counts only if its width is under a fifth of its energy, and this one's width is 2.79 eV. The lowest zero that is sharp, or has little loss, is the plasmon at 15.12 eV.", "For light polarised along c, the ε₂ of the transitions between bands is already over 1 at 0.3 eV, the lowest energy that is looked at, so no onset is given. A clear window, in which it stays under 1 just above the plasmon, is looked for only where the plasmon lies under 5 eV.", "At 633 nm, depending on the polarisation, it reflects 69% across c and 66% along c, a contrast of 3 points.", "The absorption of a small sphere of it in water has no strong, clear peak between 0.5 and 5 eV, but rises to 70 μm² per μm³ by 5 eV. The sphere's plasmon needs ε₁ near −3.5 and a small ε₂.", "From 6.72 eV to 7.20 eV, ε₁ is negative for one polarisation and positive for another. But to count as hyperbolic it has to be larger in size than ε₂ in both, and no such range is 0.05 eV wide. Within that stretch it comes nearest at 6.89 eV, where ε is −0.43 + 3.6i across c and 0.35 + 2.9i along c."]}, "run_times": {"this_property": ["r²SCAN single point with independent-particle optics (8 atoms, 512 k-points, 107 bands, k·p interpolation between the k-points): 99 s on 4 vCPUs (Intel Xeon)."]}}